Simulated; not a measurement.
{"formula": "Li3Pm2YTe6", "space_group": "C2/m", "property": "band gap", "method": {"name": "HSE06, without phonons or spin–orbit coupling, but for the values that name the coupling", "program": "our DFT code", "known_error": "In our tests on six semiconductors with 4f electrons in the core, HSE06's gap was narrower than the measured one, mostly an edge of absorption, by 0.35 eV on average and by up to 0.6."}, "notes": ["Real 4f levels can lie within the gap, and absorb light below it.", "Coordinates of k are in the reciprocal axes of the conventional cell.", "The remaining notes are on the crystal's structure and ground state.", "Pm is calculated as trivalent, with its 4f electrons held in the core, so their moment and levels are left out. Its PAW file is pslibrary's, regenerated with an added f projector that was set by agreement with VASP.", "The ground state's values with spin–orbit coupling are our DFT code's without it, plus the changes that VASP finds in r²SCAN, since our DFT code can't add it with our PAW files that hold 4f electrons in the core."], "caution": "The crystal's structure or ground state is in some doubt; see the notes after the results.", "values": {"band_gap_eV": 1.41, "gap_type": "indirect", "valence_top_at": "Γ", "conduction_bottom_at": "zone-boundary point k = (0, 1, 0)", "least_direct_gap_eV": 2.1, "least_direct_gap_at": "zone-boundary point k = (0.5, 0.5, −0.5)", "band_gap_with_spin_orbit_eV": 1.16, "least_direct_gap_with_spin_orbit_eV": 2.02}, "structure": {"cell": {"a": 7.592, "b": 13.149, "c": 7.481, "beta": 109.73}, "sites": [["Li", "2a", 0, 0, 0], ["Li", "4g", 0, 0.333, 0], ["Pm", "4h", 0, 0.1667, 0.5], ["Y", "2d", 0, 0.5, 0.5], ["Te", "4i", 0.2583, 0, 0.7581], ["Te", "8j", 0.2499, 0.1638, 0.2408]], "relaxed_in": "r²SCAN+rVV10", "starting_structure": "a calculated one from the Alexandria database"}, "ground_state": {"method": "r²SCAN+rVV10", "program": "our DFT code", "energy_above_hull_meV_per_atom": 0, "band_gap_eV": 1.1, "band_gap_with_spin_orbit_eV": 0.85, "magnetic_order_without_4f_moments": "none"}, "notes_on_the_results": {"notes": ["The gap with spin–orbit coupling is HSE06's, less the 0.25 eV that the coupling takes from the gap in VASP's r²SCAN on this structure. That is only an estimate, and may be too wide, since VASP's band edges weren't searched for. The least direct gap with it is estimated in the same way. The coupling can't be added in our DFT code, since our PAW files with 4f electrons in the core are only scalar-relativistic.", "The remaining notes are on the crystal's structure and ground state.", "The ground state's band edges weren't searched for again with spin–orbit coupling, so its gap with that may be too wide."]}, "run_times": {"this_property": ["Our DFT code, HSE06 single point with band energies (12 atoms, 36 k-points, bands at 2 k-points): 2.7 min on 16 vCPUs (Intel Xeon)."]}}